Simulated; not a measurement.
{"formula": "V2AtBr5", "space_group": "C2", "property": "relaxed structure and formation energy", "method": {"name": "r²SCAN+U+rVV10 (U = 1 eV on V)", "program": "our DFT code", "known_error": "On oxides and halides with a U in our tests, it missed measured formation enthalpies by 0.03 eV per atom and volumes by 2% on average."}, "notes": ["DFT took every step of the relaxation. No distortion of lower symmetry was looked for, except any that an order of spins or orbitals brings, so the crystal may be unstable against one.", "The values with spin–orbit coupling rest on a further run, with no atom moved and the spins started along c. All the others leave it out. In our tests on six compounds, our DFT code and VASP differed by 0.01 eV per atom on average in the coupling's effect on the formation energy.", "The hull is built from a list of measured and predicted phases of these elements, in the same method. Most of those were relaxed by a learned potential and then loosely by DFT, which in a few left the potential's cell as it was.", "The energies of the metals with a U, and of O₂, F₂ and Cl₂, each have a shift that is fitted to measured formation enthalpies.", "A label such as Br1 counts that element's sites, in the structure's order.", "Nearly all the compounds of At from which the hull is built are copies of like elements' compounds, so a missing competing phase is likelier than usual.", "Spin–orbit coupling, left out unless a result names it, is strong in At. In our r²SCAN tests it raised four astatides' formation energies by 0.2 eV per At atom, lowered KAtF₄'s by as much, and narrowed the astatides' gaps by up to 0.9 eV.", "Astatine has no stable isotope, so this crystal is radioactive.", "Its gap is called direct or indirect in the zone of the magnetic cell, which is twice as large as the crystal's primitive cell and folds its bands.", "Its two gaps alone don't show whether spin–orbit coupling has inverted the bands.", "In our tests on five chlorides and bromides, the gap in r²SCAN with a U was up to 1.5 eV too narrow.", "With spin–orbit coupling a gap in r²SCAN+U+rVV10 is usually too narrow, unless the bands are inverted, so it needn't be nearer the real one than the gap without.", "r²SCAN+U+rVV10 can choose the wrong magnetic order, or give one to a crystal that really has none.", "With a U, an order of the d orbitals can distort a crystal far more than it really does."], "caution": "Some of these results are doubtful; see the notes after them.", "values": {"formation_energy_eV_per_atom": -0.893, "energy_above_hull_meV_per_atom": 85, "band_gap_eV": 1.01, "gap_is_direct": false, "least_direct_gap_eV": 1.06, "density_g_per_cm3": 4.86, "volume_Å3_per_atom": 30.38, "magnetic_order": "antiferromagnetic", "kind_of_order_is_decided_in_this_method": true, "net_moment_μB_per_formula_unit": 0.0, "formation_energy_with_spin_orbit_eV_per_atom": -0.876, "band_gap_with_spin_orbit_eV": 0.73, "dimensions_of_bonding": 1, "is_polar": true, "nearest_neighbours_Å": {"V–Br": 2.51, "V–At": 2.83}, "neighbours": {"V": "5 Br at 2.51 to 2.59 Å, 1 At at 2.83 Å and 2 V at 3.11 and 3.18 Å [VBr₅At octahedron, angles 86 to 95°]", "At": "2 V at 2.83 Å (69° apart)", "Br1": "2 V at 2.56 Å (75° apart)", "Br2": "2 V at 2.51 and 2.59 Å (77° apart)", "Br3": "2 V at 2.51 and 2.57 Å (75° apart)"}, "lowest_mixture_of_other_formulas": [{"formula": "VBr3", "space_group": "P-1", "share_of_atoms": 0.5, "formation_energy_eV_per_atom": -1.048, "structure_is_by_analogy": true}, {"formula": "VBr2", "space_group": "P-3m1", "share_of_atoms": 0.375, "formation_energy_eV_per_atom": -1.209, "structure_is_from": "the Materials Project"}, {"formula": "At", "share_of_atoms": 0.125}], "energy_above_that_mixture_meV_per_atom": 85}, "structure": {"cell": {"a": 11.356, "b": 6.805, "c": 6.29, "beta": 90.11}, "sites": [["V", "4c", 0.0003, 0, 0.7469], ["At", "2a", 0, 0.6566, 0], ["Br", "2b", 0, 0.2998, 0.5], ["Br", "4c", 0.153, 0.1431, 0.9915], ["Br", "4c", 0.1558, 0.8581, 0.4922]], "relaxed_in": "r²SCAN+U+rVV10 (U = 1 eV on V)", "before_relaxation": {"source": "a guess, made by putting other elements into another crystal's structure, with its cell estimated from like compounds, by learned potentials and a fit to DFT's volumes", "space_group": "Amm2", "cell": {"a": 5.889, "b": 11.986, "c": 7.143}, "sites": [["V", "4c", 0.2494, 0, 0], ["At", "2a", 0, 0, 0.3137], ["Br", "2b", 0.5, 0, 0.7193], ["Br", "4d", 0, 0.144, 0.8628], ["Br", "4e", 0.5, 0.1439, 0.1345]]}}, "notes_on_the_results": {"notes": ["The crystal's relaxation began in space group Amm2 with 8 atoms in the primitive cell, and didn't keep that symmetry.", "Through its 5 Br, V shares a face with 1 V, and an edge with 1 V. That count leaves out At.", "The strongest bonds, judged by their lengths, form chains, and the shortest contact between those is At–Br at 3.90 Å.", "The formation energy is relative to V's fitted energy, solid At₂ (a calculated form, as the solid has never been made) and solid Br₂.", "Another structure of this formula, one built by analogy with a form of V₂IBr₅, in space group Amm2, lies 4 meV per atom above the crystal, which counts as a tie, and has nearly the same volume.", "Occupations of the d shells' natural orbitals, out of 1 for each spin, with U = 1 eV on V: V, majority 0.99, 0.98, 0.38, 0.29, 0.15 and minority 0.26, 0.23, 0.09, 0.08, 0.06.", "The electrons with a U may settle in several states, and this is the lowest that a search found in this cell. The orbitals with a U have less symmetry than the starting structure, and the atoms were free to follow."]}, "run_times": {"relaxation_and_ground_state": ["Our DFT code, r²SCAN+U+rVV10 single point, 9 runs (8 atoms): from 69 s (32 k-points, spin-polarised) to 22 min (48 k-points, spin-polarised) on 4 vCPUs (Intel Xeon), summing to 42 min.", "Our DFT code, r²SCAN+U+rVV10 single point, 24 runs (spin-polarised): from 14 s (16 atoms, 12 k-points, light settings) to 4.5 min (16 atoms, 48 k-points, light settings) on 16 vCPUs, summing to 30 min.", "Our DFT code, r²SCAN+U+rVV10 search for the lowest filling of the orbitals, 3 runs (spin-polarised, light settings): from 6.0 min (16 atoms, 9 k-points) to 12 min (8 atoms, 3×3×3 k-mesh) on 4 vCPUs (Intel Xeon), summing to 27 min.", "Our DFT code, r²SCAN+U+rVV10 relaxation, 6 runs (spin-polarised): from 4.8 min (8 atoms, 96 k-points, 3 steps) to 43 min (16 atoms, 18 k-points, 25 steps) on 16 vCPUs (Intel Xeon), summing to 1.8 h.", "Our DFT code, r²SCAN+U+rVV10 relaxation, 2 runs (spin-polarised, 2 steps): 3.0 min (8 atoms, 180 k-points) and 5.6 min (16 atoms, 90 k-points) on 32 vCPUs.", "Our DFT code, r²SCAN+U+rVV10 relaxation, with its SCF unconverged, 4 runs (spin-polarised): from 3.0 min (8 atoms, 180 k-points) to 14 min (16 atoms, 90 k-points) on 16 vCPUs (Intel Xeon), summing to 24 min.", "Our DFT code, r²SCAN+U+rVV10 single point with band energies, 4 runs (16 atoms, spin-polarised): from 53 s (18 k-points, bands at 15 k-points) to 3.3 min (90 k-points, bands at 52 k-points) on 16 vCPUs, summing to 9.0 min.", "Our DFT code, r²SCAN+U+rVV10+SOC single point with band energies, 2 runs (16 atoms, 18 k-points): 3.6 min (bands at 15 k-points) and 55 min (with a search for the band edges over many further k-points) on 16 vCPUs.", "Together these used 70 vCPU-hours."]}}